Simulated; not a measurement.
{"formula": "BiMg2O2(PO4)", "space_group": "Cmcm", "property": "vacancy", "of": {"defect": "O vacancy", "site": ["O", "8e", 0.1712, 0, 0], "charge": 0}, "method": {"name": "r²SCAN supercell, relaxed in a fixed cell", "program": "dft", "known_error": "In 25 pure metals the vacancy's energy was 0.3 eV from the measured one on average and up to 1.1 eV off, and O's in twelve oxides 0.8 eV and up to 1.9; no alloy or metallic compound was checked, and of magnetic compounds only two oxides, whose O vacancies were 0.3 and 0.9 eV too high."}, "notes": ["It is in a supercell of 120 atoms that repeats every 10.6 Å.", "In the compound the chemical potential of O is at most its element's, and wherever it is lower, the vacancy costs less by as much.", "Only the neutral defect was calculated, though in a crystal with a gap a charged one may cost less.", "An element's sites are numbered in the order in which the structure lists them.", "The values leave out spin–orbit coupling.", "The remaining notes are on the crystal's structure and ground state.", "With spin–orbit coupling a gap in r²SCAN is usually too narrow, so it needn't be nearer the real one than the gap without."], "values": {"formation_energy_with_its_atom_put_in_its_element_eV": 4.58, "the_same_with_no_atom_moved_eV": 5.07, "element_as": "O₂ molecules", "change_of_net_moment_muB": 0.0}, "structure": {"cell": {"a": 7.802, "b": 11.939, "c": 5.285}, "sites": [["Bi", "4c", 0, 0.0969, 0.25], ["Mg", "8g", 0.1954, 0.4037, 0.25], ["P", "4c", 0, 0.698, 0.25], ["O", "8e", 0.1712, 0, 0], ["O", "8f", 0, 0.3764, 0.5079], ["O", "8g", 0.1622, 0.7691, 0.25]], "relaxed_in": "r²SCAN", "starting_structure": "a calculated one from the Materials Project"}, "ground_state": {"method": "r²SCAN", "program": "dft", "energy_above_hull_meV_per_atom": 0, "magnetic_order": "none"}, "notes_on_the_results": {"notes": ["Of the sites that DFT relaxed, the cheapest is O1.", "Relaxing moves the nearest atoms: 2 Mg by 0.24 Å outwards; 2 Bi by 0.18 Å inwards.", "The crystal's gap in r²SCAN is 4.30 eV, and the vacancy leaves 2.0 electrons in it, about 1.8 eV above the valence band.", "A learned potential (PET-OMat) gave DFT its first guesses. It also pushed the atoms around this vacancy to look for other minima, and the lowest that it reached in that way led DFT to the same energy as another starting structure. Also relaxed: O3, 0.49 eV higher (its largest move is P's 0.24 Å, its shortest new contact is Mg–P at 3.02 Å and its highest filled level lies about 1.2 eV above the valence band); O2, 0.97 eV higher (its largest move is P's 0.19 Å and its highest filled level lies about 1.4 eV above the valence band).", "The remaining notes are on the crystal's structure and ground state.", "Without spin–orbit coupling, a wide gap in r²SCAN of an oxide of Bi is typically within about 10% of the measured edge of absorption."]}, "run_times": {"this_property": ["The learned potential PET-OMat, relaxations of a supercell with a vacancy (119 atoms, 3 defect positions): 5.1 min on 16 vCPUs (AMD EPYC).", "r²SCAN relaxation in a fixed cell, 5 runs (6 k-points): from 40 s (119 atoms, 6 steps) to 82 s (119 atoms, 10 steps) on 16 vCPUs (AMD EPYC), summing to 5.1 min.", "r²SCAN single point, 13 runs: from 28 s (119 atoms, 6 k-points) to 66 s (119 atoms, 16 k-points) on 16 vCPUs (AMD EPYC), summing to 11 min.", "r²SCAN single point, 2 runs (20 atoms): 12 s (36 k-points) and 17 s (96 k-points) on 4 vCPUs (AMD EPYC).", "Together these used 5.7 vCPU-hours.", "Its runs, timed or not, include those on the perfect crystal, but not any shared ones behind its element's energy."]}}